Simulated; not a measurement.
{"formula": "Y3Ga5O12", "space_group": "Ia-3d", "property": "relaxed structure and ground state", "method": {"name": "rVV10", "program": "VASP 6.6.1", "in_general": "The crystal is relaxed with density functional theory in VASP, a plane-wave PAW code, using rVV10, a nonlocal van der Waals functional, with spin. DFT starts from a learned potential's guess (PET-MAD or PET-OMat) where that lies near the starting structure, and from the starting structure too where the guess goes far. A few collinear magnetic orders are tried wherever a moment survives, and the relaxation keeps the starting symmetry unless such an order lowers it. All this is at 0 K, for perfectly ordered crystals, without zero-point energy, spin–orbit coupling or a Hubbard U. VASP gives the energies, forces and stresses, and our own optimiser moves the atoms and the cell, with the stress corrected for the finite cutoff."}, "values": {"volume_Å3_per_atom": 12.08, "density_g_per_cm3": 5.55, "formation_energy_eV_per_atom": -2.706, "band_gap_eV": 3.13, "least_direct_gap_eV": 3.13, "magnetic_order": "none"}, "structure": {"cell": {"a": 12.457}, "sites": [["Y", "24c", 0.125, 0, 0.25], ["Ga", "16a", 0, 0, 0], ["Ga", "24d", 0.375, 0, 0.25], ["O", "96h", 0.0269, 0.0565, 0.6504]], "relaxed_in": "rVV10", "starting_structure": "a measured one from the Crystallography Open Database", "before_relaxation": {"space_group": "Ia-3d", "cell": {"a": 12.273}, "sites": [["Y", "24c", 0.125, 0, 0.25], ["Ga", "16a", 0, 0, 0], ["Ga", "24d", 0.375, 0, 0.25], ["O", "96h", 0.0274, 0.0546, 0.6493]]}}, "measured": ["Measured at an unlisted temperature: a = 12.273 Å (Nakatsuka et al., Acta Crystallographica B, 1995; COD 2101373). The relaxed volume is 4.6% larger. In the measured cell, the relaxed fractional coordinates put every atom within 0.03 Å of its measured place."], "notes_on_the_results": {"notes": ["Relaxed Y₃Ga₅O₁₂: space group Ia-3d, 80 atoms in the primitive cell, 12.08 Å³ per atom, 5.55 g/cm³", "Neighbours: Y has 8 O (4 at 2.37 and 4 at 2.45 Å). Ga1 has 6 O at 2.03 Å [GaO₆ octahedron, angles 84 to 96°]. Ga2 has 4 O at 1.88 Å [GaO₄ tetrahedron, angles 99 to 115°]. O has 2 Ga at 1.88 and 2.03 Å (126° apart) and 2 Y at 2.37 and 2.45 Å. The shortest Y–Ga distance is 3.11 Å, Ga–Ga 3.48 Å and Y–Y 3.81 Å.", "Formation energy: −2.706 eV per atom, from hcp Y (space group P6_3/mmc), α-Ga (space group Cmce) and O₂ molecules.", "Magnetism: no moments survive from a start with parallel spins.", "Band gap (rVV10): 3.13 eV, direct, at Γ."]}, "run_times": {"this_calculation": ["The learned potential PET-MAD, first guess at the structure, which DFT may not use (80 atoms): 13 s on 4 vCPUs (AMD EPYC).", "VASP, rVV10 single point, 2 runs (80 atoms): 8.5 min (2×2×2 k-mesh, spin-polarised, light settings) and 9.7 min (3×3×3 k-mesh) on 32 vCPUs.", "The learned potential PET-OMat, finite-difference Hessian to precondition DFT's relaxation (80 atoms): 12 s on 4 vCPUs (Intel Xeon).", "VASP, rVV10 relaxation (80 atoms, 2×2×2 k-mesh, 3 steps): 29 min on 32 vCPUs (AMD EPYC).", "VASP, rVV10 single point with band energies (80 atoms, 3×3×3 k-mesh, bands at 10 k-points): 23 min on 32 vCPUs (AMD EPYC).", "Together these used 37 vCPU-hours."]}}